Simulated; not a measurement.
{"material": "amorphous Ti₀.₉Al₀.₁O₁.₉₅ on Ge", "family": "amorphous insulators on silicon, germanium and other cubic channels", "design": {"channel": "Ge", "host": "Ti", "guest": "Al", "share": 0.1, "nitrogen": 0}, "what": "one periodic stack of amorphous Ti₀.₉Al₀.₁O₁.₉₅ and Ge(001), with two interfaces", "formula": "Al4Ti39Ge88O100", "method": "A stack is periodic, with two abrupt interfaces on Ge(001), and has no native oxide, interlayer, hydrogen or fixed charge. The insulator has just enough extra anions to take the electrons of the faces' cut bonds. The insulator was melted and quenched between the faces by the learned potential PET-MAD, with every mass set to 25 u, under restraints that keep the channel whole, its back bonds free of anions, the anions apart and the film unpolarised. Then r²SCAN relaxed it for up to about eight steps at one k-point, with the channel's inner planes held, and lined up the two sides by the potentials at their atoms. The insulator's edges are medians over 6 cells of the glass alone, which PET-MAD quenched and r²SCAN relaxed. They are from PBE0 with 1/ε∞ of exact exchange, in one snapshot of PET-MAD's zero-point and 300 K vibrations. The channel's edges are HSE06's at r²SCAN's lattice, with the valence edge raised as spin–orbit coupling raises r²SCAN's. The code is our DFT code, but for the channel's lattice and spin–orbit shift and the glass's ε∞, which are VASP's.", "check_against_measurements": {"summary": "This method failed its check, against internal photoemission from one group on 12 channels and photoemission from seven groups on silicon. Between channels, a change in the insulator's conduction edge over the channel's valence edge was 0.68 eV off (root mean square), where 0.5 was allowed and predicting no change gives 0.70. A change of insulator was 0.69 eV off for electrons, against 0.64, and 0.87 for holes, against 0.92. Without silica, both were about twice as far off as predicting no change. Against internal photoemission, the conduction edges of insulators other than silica lay 0.5 eV too low on silicon, on average, and 0.5 eV too high on germanium. Barriers for holes were 0.7 eV too high on average, and Al₂O₃'s and HfO₂'s on silicon 0.9 to 2.3 eV too high. Nine of the alloy channels weren't compared, SiGe among them. The channel's gap, which the barrier for electrons subtracts, is unchecked, as are the density, the permittivity and the bonds.", "properties": {}}, "caveats": ["The potential feels no long-range field, and it sets where the ions near the interface end up, and so the interface's dipole. Melting eight pairs again in r²SCAN moved their mean barriers by up to 0.7 eV, and the standard errors leave that out.", "A stack has a gap if r²SCAN gives it over 0.3 eV at its one k-point. The others are averaged in, and the mean is unsound if they are the majority.", "By our own rule, a cell is partly crystallised if its cations' strongest Bragg peak is over half a perfect crystal's. Glassy ones have 0.15 to 0.4 of it, and some lie between.", "The hybrid's gaps of these glasses can miss those of real films by about 2 eV either way. Silica's is 9.9 eV against a measured 8.9 (Afanas'ev and Stesmans, 2000)."], "this_stack": {"electron_barrier_ev": 0.824, "hole_barrier_ev": 3.313, "r2scan_gap_at_one_k_point_ev": 0.924}, "mean_of_all_stacks": {"electron_barrier_ev": 1.096, "hole_barrier_ev": 3.04, "percent_with_a_gap": 100.0}, "partly_crystallised": false, "strongest_bragg_peak_of_the_cations": 0.185, "mean_atom_of_the_channel_faces": {"bonds_to_insulator_anions": 2.062, "bonds_to_insulator_cations": 0.0, "bonds_along_the_face": 0.0, "share_with_under_four_bonds": 0.0}, "largest_force_left_ev_angstrom": 0.173, "quench_ps": 13.8, "structure_from_learned_potential": {"lattice_angstrom": [[11.361, 0.0, 0.0], [0.0, 11.361, 0.0], [0.0, 0.0, 31.725]], "sites_fractional": [["Ge", 0.0199, 0.0224, 0.4427], ["Ge", 0.2217, 0.2331, 0.4418], ["Ge", 0.9875, 0.4957, 0.4415], ["Ge", 0.2668, 0.7612, 0.4412], ["Ge", 0.4577, 0.9934, 0.452], ["Ge", 0.7864, 0.2812, 0.4461], ["Ge", 0.5252, 0.5204, 0.446], ["Ge", 0.7304, 0.7417, 0.453], ["Ge", 0.121, 0.3783, 0.399], ["Ge", 0.369, 0.129, 0.4007], ["Ge", 0.1253, 0.878, 0.4006], ["Ge", 0.3796, 0.6198, 0.4007], ["Ge", 0.6318, 0.3771, 0.4034], ["Ge", 0.8793, 0.1321, 0.4008], ["Ge", 0.6222, 0.8886, 0.4097], ["Ge", 0.8685, 0.6374, 0.4034], ["Ge", 0.0004, 0.2523, 0.3557], ["Ge", 0.2511, 0.9996, 0.3565], ["Ge", 0.9992, 0.752, 0.3586], ["Ge", 0.2522, 0.4991, 0.3575], ["Ge", 0.5029, 0.2522, 0.3596], ["Ge", 0.7497, 0.0018, 0.3607], ["Ge", 0.505, 0.7559, 0.3601], ["Ge", 0.7519, 0.5037, 0.3582], ["Ge", 0.125, 0.125, 0.3133], ["Ge", 0.375, 0.375, 0.3133], ["Ge", 0.125, 0.625, 0.3133], ["Ge", 0.375, 0.875, 0.3133], ["Ge", 0.625, 0.125, 0.3133], ["Ge", 0.875, 0.375, 0.3133], ["Ge", 0.625, 0.625, 0.3133], ["Ge", 0.875, 0.875, 0.3133], ["Ge", 0.0, 0.0, 0.2686], ["Ge", 0.25, 0.25, 0.2686], ["Ge", 0.0, 0.5, 0.2686], ["Ge", 0.25, 0.75, 0.2686], ["Ge", 0.5, 0.0, 0.2686], ["Ge", 0.75, 0.25, 0.2686], ["Ge", 0.5, 0.5, 0.2686], ["Ge", 0.75, 0.75, 0.2686], ["Ge", 0.125, 0.375, 0.2238], ["Ge", 0.375, 0.125, 0.2238], ["Ge", 0.125, 0.875, 0.2238], ["Ge", 0.375, 0.625, 0.2238], ["Ge", 0.625, 0.375, 0.2238], ["Ge", 0.875, 0.125, 0.2238], ["Ge", 0.625, 0.875, 0.2238], ["Ge", 0.875, 0.625, 0.2238], ["Ge", 0.0, 0.25, 0.1791], ["Ge", 0.25, 0.0, 0.1791], ["Ge", 0.0, 0.75, 0.1791], ["Ge", 0.25, 0.5, 0.1791], ["Ge", 0.5, 0.25, 0.1791], ["Ge", 0.75, 0.0, 0.1791], ["Ge", 0.5, 0.75, 0.1791], ["Ge", 0.75, 0.5, 0.1791], ["Ge", 0.125, 0.125, 0.1343], ["Ge", 0.375, 0.375, 0.1343], ["Ge", 0.125, 0.625, 0.1343], ["Ge", 0.375, 0.875, 0.1343], ["Ge", 0.625, 0.125, 0.1343], ["Ge", 0.875, 0.375, 0.1343], ["Ge", 0.625, 0.625, 0.1343], ["Ge", 0.875, 0.875, 0.1343], ["Ge", 0.0011, 0.0025, 0.0893], ["Ge", 0.2507, 0.2477, 0.0894], ["Ge", 0.0066, 0.4966, 0.0888], ["Ge", 0.2537, 0.7441, 0.0889], ["Ge", 0.507, 0.9965, 0.0884], ["Ge", 0.7485, 0.2486, 0.0872], ["Ge", 0.5051, 0.4994, 0.0868], ["Ge", 0.7541, 0.7443, 0.089], ["Ge", 0.1251, 0.3662, 0.0439], ["Ge", 0.3822, 0.1307, 0.0456], ["Ge", 0.1327, 0.8777, 0.0476], ["Ge", 0.3753, 0.6184, 0.0413], ["Ge", 0.6318, 0.3784, 0.0395], ["Ge", 0.8697, 0.1173, 0.0429], ["Ge", 0.6131, 0.8493, 0.0445], ["Ge", 0.8868, 0.6216, 0.044], ["Ge", 0.9833, 0.257, 0.9991], ["Ge", 0.2799, 0.9815, 0.0045], ["Ge", 0.9922, 0.7753, 0.0026], ["Ge", 0.2645, 0.4707, 0.9976], ["Ge", 0.4801, 0.2722, 0.9974], ["Ge", 0.7608, 0.9598, 0.0042], ["Ge", 0.4579, 0.7551, 0.9869], ["Ge", 0.79, 0.4781, 0.9965], ["Ti", 0.5006, 0.6473, 0.8446], ["O", 0.2794, 0.7528, 0.637], ["O", 0.3201, 0.5947, 0.7269], ["O", 0.4137, 0.9043, 0.994], ["O", 0.4142, 0.6503, 0.5798], ["Ti", 0.1095, 0.0755, 0.9203], ["O", 0.6221, 0.15, 0.7864], ["O", 0.7795, 0.7844, 0.5042], ["O", 0.9473, 0.8938, 0.7446], ["O", 0.5542, 0.857, 0.5711], ["O", 0.2004, 0.5169, 0.6586], ["Ti", 0.505, 0.9278, 0.7083], ["Ti", 0.5407, 0.563, 0.5946], ["O", 0.0999, 0.2, 0.7213], ["O", 0.6628, 0.1958, 0.5815], ["O", 0.6448, 0.6166, 0.5573], ["O", 0.6988, 0.454, 0.6258], ["O", 0.8858, 0.3651, 0.9773], ["Ti", 0.7149, 0.1683, 0.7349], ["O", 0.1454, 0.7554, 0.7686], ["Ti", 0.4428, 0.1375, 0.7931], ["O", 0.4482, 0.7947, 0.8568], ["O", 0.8421, 0.9825, 0.8327], ["O", 0.9101, 0.9924, 0.6327], ["O", 0.6182, 0.8153, 0.7033], ["O", 0.4778, 0.4527, 0.4922], ["O", 0.0297, 0.6231, 0.7222], ["Ti", 0.3484, 0.3902, 0.8389], ["O", 0.9454, 0.9438, 0.4807], ["O", 0.8894, 0.3894, 0.462], ["Al", 0.9302, 0.9974, 0.7846], ["O", 0.8706, 0.5602, 0.5522], ["O", 0.003, 0.7963, 0.8431], ["O", 0.8202, 0.2634, 0.8415], ["Ti", 0.6335, 0.4423, 0.6797], ["O", 0.7531, 0.5542, 0.9501], ["O", 0.7536, 0.2297, 0.497], ["O", 0.5216, 0.6471, 0.7867], ["O", 0.9302, 0.082, 0.5526], ["O", 0.3725, 0.3715, 0.9769], ["O", 0.4392, 0.0973, 0.7293], ["Ti", 0.363, 0.9252, 0.8706], ["O", 0.2723, 0.1776, 0.7861], ["O", 0.4792, 0.0779, 0.5876], ["O", 0.8423, 0.1382, 0.6913], ["Ti", 0.0367, 0.4977, 0.686], ["Al", 0.8642, 0.9395, 0.5267], ["O", 0.8387, 0.1208, 0.7719], ["Ti", 0.7987, 0.1923, 0.5496], ["O", 0.1692, 0.894, 0.6972], ["O", 0.2915, 0.3041, 0.4831], ["O", 0.7287, 0.0153, 0.5359], ["Ti", 0.2021, 0.7054, 0.9261], ["O", 0.3425, 0.7149, 0.9497], ["Ti", 0.1669, 0.6064, 0.523], ["O", 0.2148, 0.004, 0.9551], ["O", 0.4138, 0.8514, 0.7456], ["Ti", 0.1411, 0.7151, 0.8355], ["O", 0.118, 0.6671, 0.5728], ["O", 0.0721, 0.743, 0.9559], ["Ti", 0.9068, 0.8824, 0.8757], ["O", 0.2659, 0.4276, 0.7898], ["Ti", 0.9748, 0.3035, 0.8507], ["O", 0.9824, 0.513, 0.6294], ["Ti", 0.5833, 0.0743, 0.9242], ["O", 0.2434, 0.7198, 0.4938], ["O", 0.5321, 0.2061, 0.9506], ["Ti", 0.0528, 0.0734, 0.5931], ["O", 0.2244, 0.813, 0.8794], ["O", 0.0573, 0.1921, 0.9562], ["O", 0.6812, 0.9756, 0.6301], ["O", 0.5663, 0.6942, 0.6343], ["O", 0.4262, 0.513, 0.8603], ["Al", 0.1449, 0.4597, 0.9012], ["O", 0.1914, 0.5188, 0.9507], ["Ti", 0.1649, 0.5704, 0.7664], ["Ti", 0.7437, 0.1298, 0.8281], ["O", 0.0435, 0.1942, 0.6309], ["O", 0.3893, 0.8567, 0.4422], ["O", 0.7036, 0.5776, 0.6977], ["Ti", 0.9844, 0.2182, 0.6832], ["O", 0.1245, 0.1254, 0.4634], ["O", 0.875, 0.8659, 0.9847], ["Ti", 0.3694, 0.3792, 0.5256], ["O", 0.6393, 0.6306, 0.8715], ["O", 0.8318, 0.8298, 0.6755], ["Ti", 0.2433, 0.9263, 0.6488], ["O", 0.6294, 0.6258, 0.4635], ["Ti", 0.8548, 0.4663, 0.5991], ["O", 0.3285, 0.9138, 0.584], ["Ti", 0.6187, 0.9991, 0.5786], ["O", 0.0586, 0.5568, 0.4854], ["Ti", 0.7876, 0.6925, 0.5573], ["O", 0.6549, 0.0367, 0.7106], ["O", 0.1062, 0.9279, 0.614], ["O", 0.2282, 0.053, 0.8727], ["O", 0.6965, 0.0116, 0.9567], ["Ti", 0.3386, 0.0571, 0.5547], ["O", 0.0742, 0.2808, 0.8035], ["O", 0.6546, 0.1018, 0.8737], ["Ti", 0.7839, 0.9861, 0.6719], ["O", 0.4789, 0.4808, 0.6692], ["Al", 0.3317, 0.4765, 0.6901], ["O", 0.3785, 0.234, 0.5561], ["O", 0.6677, 0.3117, 0.7131], ["O", 0.415, 0.0106, 0.8227], ["O", 0.0024, 0.4153, 0.8876], ["Ti", 0.0587, 0.7981, 0.7238], ["O", 0.4814, 0.2401, 0.6494], ["O", 0.0736, 0.0247, 0.8015], ["O", 0.4556, 0.9835, 0.9107], ["O", 0.3142, 0.3245, 0.7077], ["O", 0.4301, 0.9047, 0.6587], ["O", 0.0435, 0.7383, 0.655], ["Ti", 0.5098, 0.2484, 0.5933], ["O", 0.043, 0.1727, 0.872], ["O", 0.4918, 0.4087, 0.5768], ["O", 0.8037, 0.7, 0.6168], ["Ti", 0.6971, 0.6802, 0.9209], ["O", 0.2565, 0.4835, 0.5388], ["O", 0.9388, 0.3688, 0.6899], ["O", 0.8668, 0.3229, 0.5746], ["O", 0.0733, 0.5753, 0.81], ["Ti", 0.1592, 0.6557, 0.6271], ["Ti", 0.3884, 0.7011, 0.7637], ["O", 0.9001, 0.835, 0.5666], ["O", 0.2923, 0.6633, 0.8082], ["O", 0.157, 0.6059, 0.881], ["Ti", 0.183, 0.2975, 0.7582], ["Ti", 0.4348, 0.7965, 0.605], ["O", 0.277, 0.0874, 0.6559], ["Ti", 0.9337, 0.8319, 0.6248], ["O", 0.5787, 0.7424, 0.9519], ["O", 0.448, 0.2672, 0.8262], ["Ti", 0.3715, 0.1836, 0.6861], ["O", 0.8029, 0.7899, 0.9017], ["O", 0.9954, 0.969, 0.9114], ["O", 0.1815, 0.0953, 0.56], ["Ti", 0.6968, 0.7153, 0.6687], ["Ti", 0.1551, 0.1289, 0.8283], ["O", 0.1269, 0.4351, 0.7313], ["O", 0.405, 0.0269, 0.5032], ["O", 0.2366, 0.3562, 0.8767]]}, "structure_after_r2scan": {"lattice_angstrom": [[11.361, 0.0, 0.0], [0.0, 11.361, 0.0], [0.0, 0.0, 31.725]], "sites_fractional": [["Ge", 0.0111, 0.0148, 0.4459], ["Ge", 0.2129, 0.2243, 0.4447], ["Ge", 0.9767, 0.4853, 0.4451], ["Ge", 0.2659, 0.7569, 0.4411], ["Ge", 0.455, 0.9829, 0.4512], ["Ge", 0.7783, 0.2701, 0.4456], ["Ge", 0.5186, 0.5187, 0.4449], ["Ge", 0.7168, 0.7357, 0.4507], ["Ge", 0.1175, 0.3751, 0.4022], ["Ge", 0.3623, 0.1233, 0.403], ["Ge", 0.1214, 0.8746, 0.4031], ["Ge", 0.3765, 0.6197, 0.3995], ["Ge", 0.6256, 0.372, 0.4043], ["Ge", 0.8771, 0.1259, 0.4013], ["Ge", 0.6167, 0.8864, 0.4085], ["Ge", 0.8667, 0.6323, 0.4056], ["Ge", 0.9989, 0.2502, 0.3564], ["Ge", 0.2465, 0.9961, 0.357], ["Ge", 0.9968, 0.7489, 0.359], ["Ge", 0.248, 0.4953, 0.3575], ["Ge", 0.4975, 0.2472, 0.3596], ["Ge", 0.7473, 0.9988, 0.3595], ["Ge", 0.5024, 0.7543, 0.3588], ["Ge", 0.7491, 0.5001, 0.3588], ["Ge", 0.125, 0.125, 0.3133], ["Ge", 0.375, 0.375, 0.3133], ["Ge", 0.125, 0.625, 0.3133], ["Ge", 0.375, 0.875, 0.3133], ["Ge", 0.625, 0.125, 0.3133], ["Ge", 0.875, 0.375, 0.3133], ["Ge", 0.625, 0.625, 0.3133], ["Ge", 0.875, 0.875, 0.3133], ["Ge", 0.0, 0.0, 0.2686], ["Ge", 0.25, 0.25, 0.2686], ["Ge", 0.0, 0.5, 0.2686], ["Ge", 0.25, 0.75, 0.2686], ["Ge", 0.5, 0.0, 0.2686], ["Ge", 0.75, 0.25, 0.2686], ["Ge", 0.5, 0.5, 0.2686], ["Ge", 0.75, 0.75, 0.2686], ["Ge", 0.125, 0.375, 0.2238], ["Ge", 0.375, 0.125, 0.2238], ["Ge", 0.125, 0.875, 0.2238], ["Ge", 0.375, 0.625, 0.2238], ["Ge", 0.625, 0.375, 0.2238], ["Ge", 0.875, 0.125, 0.2238], ["Ge", 0.625, 0.875, 0.2238], ["Ge", 0.875, 0.625, 0.2238], ["Ge", 0.0, 0.25, 0.1791], ["Ge", 0.25, 0.0, 0.1791], ["Ge", 0.0, 0.75, 0.1791], ["Ge", 0.25, 0.5, 0.1791], ["Ge", 0.5, 0.25, 0.1791], ["Ge", 0.75, 0.0, 0.1791], ["Ge", 0.5, 0.75, 0.1791], ["Ge", 0.75, 0.5, 0.1791], ["Ge", 0.125, 0.125, 0.1343], ["Ge", 0.375, 0.375, 0.1343], ["Ge", 0.125, 0.625, 0.1343], ["Ge", 0.375, 0.875, 0.1343], ["Ge", 0.625, 0.125, 0.1343], ["Ge", 0.875, 0.375, 0.1343], ["Ge", 0.625, 0.625, 0.1343], ["Ge", 0.875, 0.875, 0.1343], ["Ge", 0.9989, 0.0047, 0.0897], ["Ge", 0.2484, 0.2503, 0.0902], ["Ge", 0.0046, 0.4981, 0.0897], ["Ge", 0.2517, 0.7461, 0.0894], ["Ge", 0.5041, 0.998, 0.0889], ["Ge", 0.7479, 0.2498, 0.0877], ["Ge", 0.5029, 0.5012, 0.0876], ["Ge", 0.7513, 0.7464, 0.0896], ["Ge", 0.1223, 0.3685, 0.0442], ["Ge", 0.3772, 0.1315, 0.0465], ["Ge", 0.1296, 0.88, 0.0478], ["Ge", 0.3741, 0.622, 0.0419], ["Ge", 0.6298, 0.3804, 0.0404], ["Ge", 0.8686, 0.1199, 0.0424], ["Ge", 0.6113, 0.8528, 0.0452], ["Ge", 0.8842, 0.6242, 0.0452], ["Ge", 0.9807, 0.2617, 0.9996], ["Ge", 0.2724, 0.9866, 0.0044], ["Ge", 0.9878, 0.7773, 0.0043], ["Ge", 0.2637, 0.4738, 0.9998], ["Ge", 0.4769, 0.2736, 0.0003], ["Ge", 0.7575, 0.9621, 0.0058], ["Ge", 0.4582, 0.7642, 0.9907], ["Ge", 0.7862, 0.4838, 0.9984], ["Ti", 0.497, 0.6589, 0.8455], ["O", 0.2666, 0.7994, 0.6468], ["O", 0.3017, 0.617, 0.7249], ["O", 0.4084, 0.9132, 0.9951], ["O", 0.348, 0.6648, 0.5951], ["Ti", 0.1012, 0.0818, 0.9194], ["O", 0.6179, 0.1605, 0.7899], ["O", 0.7437, 0.7852, 0.5045], ["O", 0.9057, 0.9273, 0.7372], ["O", 0.5617, 0.8674, 0.5819], ["O", 0.1854, 0.5347, 0.6524], ["Ti", 0.5092, 0.9352, 0.7129], ["Ti", 0.472, 0.5687, 0.6057], ["O", 0.0945, 0.2174, 0.7227], ["O", 0.6754, 0.1934, 0.5858], ["O", 0.5758, 0.6253, 0.5659], ["O", 0.6661, 0.4163, 0.6244], ["O", 0.8826, 0.3716, 0.9795], ["Ti", 0.7104, 0.1702, 0.737], ["O", 0.101, 0.7758, 0.7541], ["Ti", 0.4392, 0.1533, 0.7944], ["O", 0.4397, 0.8041, 0.8556], ["O", 0.8356, 0.994, 0.8316], ["O", 0.9066, 0.9508, 0.6403], ["O", 0.6014, 0.8051, 0.7115], ["O", 0.4641, 0.459, 0.4922], ["O", 0.9988, 0.6261, 0.7156], ["Ti", 0.3407, 0.4041, 0.8382], ["O", 0.9338, 0.9397, 0.4851], ["O", 0.8771, 0.3784, 0.4637], ["Al", 0.918, 0.0158, 0.7824], ["O", 0.7973, 0.5567, 0.5519], ["O", 0.9951, 0.8023, 0.8453], ["O", 0.8116, 0.2754, 0.8465], ["Ti", 0.5951, 0.4184, 0.6767], ["O", 0.7513, 0.5652, 0.9524], ["O", 0.7489, 0.2089, 0.4961], ["O", 0.5013, 0.6535, 0.7876], ["O", 0.952, 0.1111, 0.5529], ["O", 0.3701, 0.373, 0.9797], ["O", 0.4445, 0.1135, 0.7324], ["Ti", 0.3525, 0.9346, 0.8707], ["O", 0.2651, 0.1939, 0.7867], ["O", 0.486, 0.0939, 0.5973], ["O", 0.8414, 0.134, 0.6934], ["Ti", 0.0204, 0.5085, 0.6779], ["Al", 0.8385, 0.9023, 0.5247], ["O", 0.835, 0.1472, 0.775], ["Ti", 0.8063, 0.1828, 0.548], ["O", 0.1163, 0.9317, 0.6931], ["O", 0.2817, 0.2944, 0.487], ["O", 0.7458, 0.0106, 0.5478], ["Ti", 0.2, 0.7066, 0.929], ["O", 0.3349, 0.7246, 0.9547], ["Ti", 0.1514, 0.5926, 0.5241], ["O", 0.2048, 0.0105, 0.955], ["O", 0.3997, 0.8705, 0.7478], ["Ti", 0.1293, 0.714, 0.8398], ["O", 0.1109, 0.6742, 0.572], ["O", 0.0682, 0.744, 0.9575], ["Ti", 0.8964, 0.8927, 0.8751], ["O", 0.2609, 0.4402, 0.7902], ["Ti", 0.9679, 0.3131, 0.8513], ["O", 0.9336, 0.521, 0.6283], ["Ti", 0.5756, 0.0756, 0.9263], ["O", 0.2237, 0.6922, 0.4892], ["O", 0.5282, 0.2063, 0.9533], ["Ti", 0.0821, 0.118, 0.5861], ["O", 0.2183, 0.8141, 0.882], ["O", 0.0521, 0.2017, 0.9547], ["O", 0.6839, 0.9783, 0.6429], ["O", 0.5287, 0.6999, 0.6418], ["O", 0.4026, 0.5381, 0.8603], ["Al", 0.1427, 0.4601, 0.9032], ["O", 0.1932, 0.5215, 0.9518], ["Ti", 0.135, 0.6088, 0.7577], ["Ti", 0.7374, 0.1423, 0.8311], ["O", 0.0448, 0.2097, 0.6319], ["O", 0.3809, 0.8485, 0.4583], ["O", 0.666, 0.5561, 0.6941], ["Ti", 0.9804, 0.2233, 0.6839], ["O", 0.1159, 0.1171, 0.4674], ["O", 0.8681, 0.8641, 0.9863], ["Ti", 0.3659, 0.3781, 0.5252], ["O", 0.6339, 0.6329, 0.8728], ["O", 0.8231, 0.7921, 0.6823], ["Ti", 0.2179, 0.9591, 0.6514], ["O", 0.6201, 0.6216, 0.466], ["Ti", 0.8152, 0.4574, 0.5968], ["O", 0.3373, 0.9319, 0.5837], ["Ti", 0.63, 0.0091, 0.5911], ["O", 0.0307, 0.5348, 0.494], ["Ti", 0.7186, 0.6902, 0.5591], ["O", 0.661, 0.0251, 0.7211], ["O", 0.1156, 0.9761, 0.6086], ["O", 0.2152, 0.0567, 0.871], ["O", 0.6861, 0.0092, 0.9585], ["Ti", 0.3693, 0.074, 0.5535], ["O", 0.0672, 0.2955, 0.8036], ["O", 0.6503, 0.1065, 0.8767], ["Ti", 0.8004, 0.9677, 0.6835], ["O", 0.4428, 0.4917, 0.6654], ["Al", 0.2972, 0.4868, 0.6922], ["O", 0.4375, 0.2358, 0.5463], ["O", 0.6506, 0.308, 0.7147], ["O", 0.4094, 0.028, 0.825], ["O", 0.9995, 0.4182, 0.89], ["Ti", 0.0126, 0.8158, 0.7112], ["O", 0.4928, 0.2645, 0.6529], ["O", 0.0639, 0.0345, 0.7979], ["O", 0.443, 0.989, 0.9114], ["O", 0.3146, 0.3345, 0.7107], ["O", 0.4403, 0.9268, 0.662], ["O", 0.0393, 0.7427, 0.6483], ["Ti", 0.5302, 0.2636, 0.5947], ["O", 0.035, 0.1789, 0.8703], ["O", 0.4568, 0.4175, 0.5826], ["O", 0.7517, 0.6964, 0.6183], ["Ti", 0.6919, 0.6871, 0.922], ["O", 0.2461, 0.4759, 0.5418], ["O", 0.9381, 0.3739, 0.6907], ["O", 0.858, 0.3263, 0.5718], ["O", 0.0613, 0.5915, 0.8059], ["Ti", 0.1826, 0.6779, 0.6218], ["Ti", 0.3755, 0.718, 0.7622], ["O", 0.8717, 0.8097, 0.5676], ["O", 0.2562, 0.7033, 0.8007], ["O", 0.1495, 0.606, 0.8823], ["Ti", 0.1778, 0.3188, 0.7587], ["Ti", 0.424, 0.8253, 0.6136], ["O", 0.2785, 0.1113, 0.6607], ["Ti", 0.8972, 0.7957, 0.625], ["O", 0.5719, 0.7466, 0.952], ["O", 0.4465, 0.2859, 0.826], ["Ti", 0.3805, 0.1998, 0.6885], ["O", 0.7921, 0.8025, 0.9018], ["O", 0.9833, 0.9776, 0.912], ["O", 0.2223, 0.14, 0.559], ["Ti", 0.6672, 0.7032, 0.6733], ["Ti", 0.1459, 0.1376, 0.8258], ["O", 0.1384, 0.4596, 0.7242], ["O", 0.4405, 0.0304, 0.5045], ["O", 0.2336, 0.3603, 0.8768]]}, "definitions": "The barrier for holes is the channel's valence edge less the insulator's, and that for electrons is the insulator's conduction edge less the channel's. By our own rule, the glass's valence edge passes over one filled level for every 20 anions, which in oxides usually puts it 0.2 to 0.7 eV under the highest, and with nitrogen can put it further. Its conduction edge passes over up to as many empty levels that are spread over fewer than ten atoms.", "run_times": ["r²SCAN and HSE06 on the channel's crystal in our DFT code (8 atoms): 44 s on 16 vCPUs (Intel Xeon).", "melt, quench and vibrations of the glass with PET-MAD, 6 runs (106 atoms): 2,330 to 3,290 s each on 4 vCPUs (AMD EPYC).", "r²SCAN relaxation of the glass in our DFT code, 6 runs (106 atoms): 191 to 702 s each on 16 vCPUs (AMD EPYC, Intel Xeon).", "levels of the glass in our DFT code, once with HSE06 and twice with dielectric-dependent PBE0, 6 runs (106 atoms): 245 to 395 s each on 16 vCPUs (AMD EPYC).", "melt and quench of the insulator on the channel with PET-MAD, 10 runs (231 atoms): 935 to 1,271 s each on 16 vCPUs (AMD EPYC).", "r²SCAN relaxation of the stack in our DFT code, 10 runs (231 atoms): 268 to 1,085 s each on 16 vCPUs (AMD EPYC, Intel Xeon)."]}